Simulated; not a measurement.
{"formula": "BaGeO3", "space_group": "P-1", "property": "band gap under pressure", "method": {"name": "r²SCAN, from cells of slightly less and more volume with the shape and atoms relaxed, at 0 K", "program": "dft", "known_error": "In our tests of r²SCAN on nine mostly stiff crystals without moments, the gap's dE/d ln V was on average 1.0 eV from the measured one and its dE/dP 7 meV per GPa, though a soft crystal's error per GPa can be many times that."}, "notes": ["The remaining notes are on the crystal's structure and ground state.", "The gap in r²SCAN is typically 20 to 30% too narrow, by our tests."], "caution": "The crystal's structure or ground state is in some doubt; see the notes after the results.", "structure": {"cell": {"a": 7.509, "b": 8.056, "c": 9.485, "alpha": 106.51, "beta": 93.73, "gamma": 95.13}, "sites": [["Ba", "2i", 0.0507, 0.2577, 0.4928], ["Ba", "2i", 0.2054, 0.9403, 0.1242], ["Ba", "2i", 0.3171, 0.4816, 0.2195], ["Ge", "2i", 0.2101, 0.5582, 0.8301], ["Ge", "2i", 0.2422, 0.1508, 0.8021], ["Ge", "2i", 0.4329, 0.8036, 0.6527], ["O", "2i", 0.0195, 0.55, 0.7151], ["O", "2i", 0.0485, 0.06, 0.6847], ["O", "2i", 0.1987, 0.1694, 0.9821], ["O", "2i", 0.2101, 0.6141, 0.0182], ["O", "2i", 0.2941, 0.7124, 0.4941], ["O", "2i", 0.311, 0.3559, 0.7675], ["O", "2i", 0.3388, 0.2157, 0.3487], ["O", "2i", 0.3807, 0.7112, 0.8004], ["O", "2i", 0.4297, 0.0336, 0.7457]], "relaxed_in": "r²SCAN", "starting_structure": "a calculated one from the Alexandria database"}, "values": {"gap_slope_with_pressure_meV_per_GPa": 32.2, "gap_slope_with_log_volume_eV": -1.53, "least_direct_gap_slope_with_log_volume_eV": -1.06, "hydrostatic_bulk_modulus_GPa": 47.6}, "ground_state": {"method": "r²SCAN", "program": "dft", "energy_above_hull_meV_per_atom": 51, "band_gap_eV": 4.08, "magnetic_order": "none"}, "notes_on_the_results": {"notes": ["With 2% less and more volume (steps of 0.02 in ln V), and the shape and atoms relaxed, the pressure changes by +0.99 and −0.91 GPa, which is a bulk modulus of 47.6 GPa. Each 1% of volume changes a by 0.26%, b by 0.30% and c by 0.47%, and the angles too.", "The r²SCAN gap changes by +29 meV when squeezed and by −32 meV when stretched, so dE/d ln V is −1.53 eV and dE/dP is 32.2 meV per GPa.", "The least direct gap changes by +18 meV when squeezed and by −24 meV when stretched, so its dE/d ln V is −1.06 eV and its dE/dP is 22.2 meV per GPa.", "The remaining notes are on the crystal's structure and ground state.", "The crystal lies 51 meV per atom above another structure of this formula, one from OQMD in space group C2/c.", "Another structure of this formula, one from the Materials Project in space group P2_12_12_1, lies 37 meV per atom below the crystal."]}, "run_times": {"this_property": ["r²SCAN relaxation in a fixed cell, 11 runs (30 atoms, 75 k-points): from 40 s (5 steps) to 97 s (4 steps) on 16 vCPUs, summing to 11 min.", "r²SCAN single point with band energies, 3 runs (30 atoms, 18 k-points, bands at 56 k-points): 13 to 17 s each on 16 vCPUs (AMD EPYC), summing to 45 s.", "Together these used 3.1 vCPU-hours."]}}